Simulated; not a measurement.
{"formula": "TiCoPdCu", "space_group": "P4mm", "property": "magnetic ground state among collinear orders", "method": {"name": "r²SCAN", "program": "dft", "known_error": "On metals of V to Ni other than oxides and halides in our tests, it told rightly whether a magnet has a net moment or is an antiferromagnet in 82 of 96, made strong magnets' net moments 14% too large on average, and gave moments to 13 of 22 that have no magnetic order. Its competing phases and elements may have used any of our builds. Put on one zero, their energies agreed within 0.13 meV per atom in nine of ten, but about one magnetic run in fifty ended in another state."}, "notes": ["The moments are spins alone, and a site's is that within a sphere whose radius is about 0.4 of its atom's shortest bond.", "r²SCAN puts the magnetic metals Cr, Fe and Co too low in energy beside many of their compounds, so one that has been made can seem unstable, most of all where that element is among its competing phases.", "Plain r²SCAN's moments in the antiferromagnetic metals that we tested were about right where the measured ones are large, but 1 to 2 μB too high where those are about 2 μB or less. Plain r²SCAN also gives moments, small or large, to many metals that have no magnetic order."], "caution": "Some of these results are doubtful; see the notes after them.", "values": {"magnetic_order": "antiferromagnetic", "kind_of_order_is_decided_in_this_method": true, "net_moment_μB_per_formula_unit": 0.0, "site_moments_μB": {"Ti": [0.25, -0.25], "Co": [1.4, -1.4], "Cu": [0.03, -0.03]}, "list_of_orders": [{"order": "spins opposed in none of the Co–Co pairs at 3.09 Å and half at 5.53 Å", "energy_meV_per_magnetic_atom": -6.7}, {"order": "the ground state's order (spins opposed in none of the Co–Co pairs at 3.09 Å and all at 5.53 Å)", "energy_meV_per_magnetic_atom": -5.7}, {"order": "parallel spins", "energy_meV_per_magnetic_atom": 0}, {"order": "spins opposed in 1/4 of the Co–Co pairs at 3.09 Å and all at 5.53 Å", "energy_meV_per_magnetic_atom": 49}, {"order": "spins opposed in all of the Co–Co pairs at 3.09 Å and none at 5.53 Å", "energy_meV_per_magnetic_atom": 166}]}, "structure": {"cell": {"a": 3.09, "c": 5.547}, "sites": [["Ti", "1a", 0, 0, 0], ["Co", "1b", 0.5, 0.5, 0.2389], ["Pd", "1b", 0.5, 0.5, 0.7257], ["Cu", "1a", 0, 0, 0.4656]], "relaxed_in": "r²SCAN", "starting_structure": "a calculated one from the Alexandria database"}, "ground_state": {"method": "r²SCAN", "program": "dft", "energy_above_hull_meV_per_atom": 61}, "notes_on_the_results": {"notes": ["By their coarse meshes of k-points, the list's energies can be several meV off.", "Spins are parallel out to 4.37 Å, and opposed in all of the Co–Co pairs at 5.55 Å and in none at 6.18 Å. The spins form alternating (001) layers, 5.5 Å apart.", "This is the lowest state found from 11 collinear starts. The list's distances and energies, per Co, are from rougher runs with fewer k-points, on the structure relaxed from parallel spins. With the two compared states relaxed and with the full k-points, this state lies 8.0 meV per Co below parallel spins. The order that is lowest in the list ends 1.1 meV per Co above this one. The list leaves out further states, from +83 up."]}}